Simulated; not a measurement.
{"formula": "K2BeMnCl6", "space_group": "R32", "property": "relaxed structure and formation energy", "method": {"name": "r²SCAN+U+rVV10 (U = 1.7 eV on Mn)", "program": "dft", "known_error": "On oxides and halides with a U in our tests, it missed measured formation enthalpies by 0.03 eV per atom and volumes by 2% on average. Its competing phases and elements may have used any of our builds. Put on one zero, their energies agreed within 0.13 meV per atom in nine of ten, but about one magnetic run in fifty ended in another state."}, "notes": ["A learned potential took the relaxation's first steps, and DFT finished it. No distortion of lower symmetry was looked for, except any that an order of spins or orbitals brings, so the crystal may be unstable against one.", "The hull is built from a list of measured and predicted phases of these elements, in the same method. Most of those were relaxed by a learned potential and then loosely by DFT, which in a few left the potential's cell as it was.", "The energies of the metals with a U, and of O₂, F₂ and Cl₂, each have a shift that is fitted to measured formation enthalpies.", "A label such as Cl1 counts that element's sites, in the structure's order.", "The formation energy is relative to bcc K, hcp Be, Mn's fitted energy and Cl₂'s fitted energy.", "Our list of phases has no other structure of this formula, so none was compared.", "In our tests on five chlorides and bromides, the gap in r²SCAN with a U was up to 1.5 eV too narrow.", "r²SCAN+U+rVV10 can choose the wrong magnetic order, or give one to a crystal that really has none."], "caution": "Some of these results are doubtful; see the notes after them.", "values": {"formation_energy_eV_per_atom": -1.782, "energy_above_hull_meV_per_atom": 142, "band_gap_eV": 4.14, "gap_is_direct": false, "least_direct_gap_eV": 4.56, "density_g_per_cm3": 1.92, "volume_Å3_per_atom": 30.65, "magnetic_order": "ferromagnetic", "kind_of_order_is_decided_in_this_method": false, "net_moment_μB_per_formula_unit": 5.0, "dimensions_of_bonding": 3, "is_polar": false, "nearest_neighbours_Å": {"Be–Cl": 1.93, "Mn–Cl": 2.29, "K–Cl": 3.04}, "neighbours": {"K": "6 Cl (3 at 3.04 and 3 at 3.11 Å) [KCl₆ octahedron, angles 85 to 95°]", "Be": "3 Cl at 1.93 Å [BeCl₃ trigonal plane]", "Mn": "3 Cl at 2.29 Å [MnCl₃ trigonal plane]", "Cl1": "1 Be at 1.93 Å and 2 K at 3.11 Å", "Cl2": "1 Mn at 2.29 Å and 2 K at 3.04 Å"}, "lowest_mixture_of_other_formulas": [{"formula": "K2BeCl4", "space_group": "Pnma", "share_of_atoms": 0.7, "formation_energy_eV_per_atom": -2.048, "structure_is_from": "the Materials Project"}, {"formula": "MnCl2", "space_group": "R-3m", "share_of_atoms": 0.3, "formation_energy_eV_per_atom": -1.635, "structure_is_from": "the Materials Project"}], "energy_above_that_mixture_meV_per_atom": 142}, "structure": {"cell": {"a": 7.153, "c": 20.747}, "sites": [["K", "6c", 0, 0, 0.2545], ["Be", "3a", 0, 0, 0], ["Mn", "3b", 0, 0, 0.5], ["Cl", "9d", 0.2698, 0, 0], ["Cl", "9e", 0.6797, 0, 0.5]], "relaxed_in": "r²SCAN+U+rVV10 (U = 1.7 eV on Mn)", "before_relaxation": {"source": "a calculated one from the Alexandria database", "space_group": "R32", "cell": {"a": 7.19, "c": 22.873}, "sites": [["K", "6c", 0, 0, 0.2527], ["Be", "3a", 0, 0, 0], ["Mn", "3b", 0, 0, 0.5], ["Cl", "9d", 0.2688, 0, 0], ["Cl", "9e", 0.6836, 0, 0.5]]}}, "notes_on_the_results": {"notes": ["The magnetic order is undecided, since the lowest states are too close to rank with confidence. The spins lie 7.2 Å or more apart and hardly couple, so they would be paramagnetic at all but the lowest temperatures.", "The gap depends on the order: in r²SCAN+U+rVV10 and on the same k-points, another state, with opposed spins and no net moment, has a gap that is 0.09 eV wider.", "Occupations of the d shells' natural orbitals, out of 1 for each spin, with U = 1.7 eV on Mn: Mn, majority 1.00 × 2, 0.99 × 2, 0.98 and minority 0.09 × 2, 0.03 × 3.", "The band gap runs from the top of the valence bands at Γ in the majority spin to the bottom of the conduction bands at Γ in the other. The least direct gap within one spin lies at Γ."]}, "run_times": {"relaxation_and_ground_state": ["The learned potential PET-OMat, first guess at the structure, which DFT may not use (10 atoms): 7 s on 4 vCPUs (Intel Xeon).", "r²SCAN+U+rVV10 single point, 6 runs (spin-polarised): from 10 s (10 atoms, 36 k-points) to 29 s (10 atoms, 4×4×4 k-mesh, light settings) on 4 vCPUs (Intel Xeon), summing to 99 s.", "r²SCAN+U+rVV10 single point, 7 runs (spin-polarised): from 10 s (20 atoms, 18 k-points, light settings) to 37 s (20 atoms, 32 k-points, light settings) on 16 vCPUs (Intel Xeon), summing to 2.2 min.", "r²SCAN+U+rVV10 relaxation, 4 runs (spin-polarised): from 6 s (20 atoms, 25 k-points, 2 steps) to 29 s (20 atoms, 16 k-points, 6 steps) on 16 vCPUs, summing to 60 s.", "r²SCAN+U+rVV10 single point with band energies, 2 runs (10 atoms, 162 k-points, spin-polarised): 12 s (bands at 3 k-points) and 21 s (bands at 41 k-points) on 16 vCPUs (Intel Xeon).", "Together these used 67 vCPU-minutes."]}}